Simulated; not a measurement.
{"formula": "Sc3Co2Si3", "space_group": "Cmcm", "property": "relaxed structure and formation energy", "method": {"name": "r²SCAN", "program": "dft", "known_error": "On magnetic metals in our tests, it missed measured formation enthalpies by 0.08 eV per atom and volumes by 2% on average."}, "notes": ["A learned potential took the relaxation's first steps, and DFT finished it. No distortion of lower symmetry was looked for, except any that an order of spins or orbitals brings, so the crystal may be unstable against one.", "The hull is built from a list of measured and predicted phases of these elements, in the same method. Most of those were relaxed by a learned potential and then loosely by DFT, which in a few left the potential's cell as it was.", "In our tests the cohesive energies of 22 transition metals missed by 0.4 eV per atom on average, and a compound carries its elements' errors in proportion.", "The states at the Fermi level are averaged over about 0.1 eV.", "A label such as Sc1 counts that element's sites, in the structure's order.", "The formation energy is relative to hcp Sc (ferromagnetic in r²SCAN, unlike the real metal; the moments lower it by about 40 meV per atom), ferromagnetic fcc Co (lower in r²SCAN than its usual form) and diamond Si.", "Our list of phases has no other structure of this formula, so none was compared.", "r²SCAN puts the magnetic metals Cr, Fe and Co too low in energy beside many of their compounds, so one that has been made can seem unstable, most of all where that element is among its competing phases. In our tests, the formation energies of CoSb, Co₂P, Zr₂Co, HfCo₂, FeGe, FeSi and Cr₃Si lay about 0.1 to 0.2 eV per atom above measured ones, but those of Pt's alloys with Cr or Fe (CrPt₃, FePt, FePt₃ and Fe₃Pt) lay about as far below.", "r²SCAN can give a metal moments that are too large, or that the real one lacks, and can choose the wrong order."], "caution": "Some of these results are doubtful; see the notes after them.", "structure": {"cell": {"a": 3.945, "b": 9.818, "c": 12.857}, "sites": [["Sc", "4c", 0, 0.1399, 0.25], ["Sc", "8f", 0, 0.419, 0.1121], ["Co", "8f", 0, 0.2874, 0.5843], ["Si", "4c", 0, 0.8346, 0.25], ["Si", "8f", 0, 0.1154, 0.0403]], "relaxed_in": "r²SCAN", "before_relaxation": {"source": "a calculated one from the Materials Project", "space_group": "Cmcm", "cell": {"a": 3.926, "b": 9.935, "c": 12.802}, "sites": [["Sc", "4c", 0, 0.143, 0.25], ["Sc", "8f", 0, 0.4201, 0.1131], ["Co", "8f", 0, 0.2847, 0.5832], ["Si", "4c", 0, 0.8361, 0.25], ["Si", "8f", 0, 0.1136, 0.0408]]}}, "values": {"formation_energy_eV_per_atom": -0.803, "energy_above_hull_meV_per_atom": 5, "cohesive_energy_eV_per_atom": 5.25, "band_gap_eV": 0.0, "states_at_fermi_level_per_eV_per_atom": 0.4, "unenhanced_sommerfeld_coefficient_mJ_per_K2_per_mol_of_atoms": 0.93, "density_g_per_cm3": 4.49, "volume_Å3_per_atom": 15.56, "magnetic_order": "antiferromagnetic", "kind_of_order_is_decided_in_this_method": false, "net_moment_μB_per_formula_unit": 0.0, "dimensions_of_bonding": 3, "is_polar": false, "nearest_neighbours_Å": {"Co–Si": 2.26, "Sc–Si": 2.71}, "neighbours": {"Sc1": "5 Si (2 at 2.71, 2 at 2.75 and 1 at 3.00 Å), 4 Co at 2.99 Å and 6 Sc (2 at 3.26 and 4 at 3.43 Å)", "Sc2": "7 Si at 2.78 to 3.12 Å, 4 Co (1 at 2.84, 2 at 2.85 and 1 at 2.90 Å) and 5 Sc at 3.26 to 3.55 Å", "Co": "4 Si (2 at 2.26, 1 at 2.33 and 1 at 2.44 Å) and 6 Sc at 2.84 to 2.99 Å", "Si1": "2 Co at 2.44 Å (121° apart) and 7 Sc (2 at 2.75, 4 at 2.78 and 1 at 3.00 Å)", "Si2": "3 Co (2 at 2.26 and 1 at 2.33 Å), 1 Si at 2.49 Å and 5 Sc (1 at 2.71, 2 at 2.80 and 2 at 2.91 Å)"}, "shortest_distances_of_other_pairs_Å": {"Co–Co": 3.02}, "lowest_mixture_of_other_formulas": [{"formula": "ScCoSi", "space_group": "Pnma", "share_of_atoms": 0.562, "formation_energy_eV_per_atom": -0.785, "structure_is_from": "the Materials Project"}, {"formula": "Sc3CoSi3", "space_group": "C2/m", "share_of_atoms": 0.438, "formation_energy_eV_per_atom": -0.837, "structure_is_by_analogy": true}], "energy_above_that_mixture_meV_per_atom": 5}, "notes_on_the_results": {"notes": ["The relaxed crystal is itself among the listed phases, one from the Materials Project, and the Materials Project or the COD lists a sample in its space group.", "The magnetic order is undecided, since the lowest states are too close to rank with confidence."]}, "run_times": {"relaxation_and_ground_state": ["r²SCAN single point, 2 runs (16 atoms): 12 s (225 k-points, light settings) and 22 s (40 k-points, spin-polarised) on 4 vCPUs (AMD EPYC).", "r²SCAN single point, 19 runs (spin-polarised): from 21 s (16 atoms, 225 k-points, light settings) to 3.9 min (64 atoms, 60 k-points, light settings) on 16 vCPUs, summing to 24 min.", "r²SCAN relaxation (16 atoms, 160 k-points, spin-polarised, 7 steps): 3.4 min on 16 vCPUs (AMD EPYC).", "r²SCAN single point with band energies (32 atoms, 240 k-points, bands at 117 k-points, spin-polarised): 5.1 min on 16 vCPUs (Intel Xeon).", "Together these used 8.7 vCPU-hours."]}}